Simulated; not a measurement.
{"formula": "Pb3Pa2Se8", "space_group": "C2/m", "property": "band gap", "method": {"name": "HSE06, without phonons or spin–orbit coupling, but for the values that name the coupling", "program": "dft", "known_error": "In our three tests on gaps that end in an empty f level, HSE06 without spin–orbit coupling lay 0 to 1.1 eV above the measured optical gap."}, "notes": ["HSE06's band edges were sought on its k-mesh, at points where the ground state's bands lie at or near their edges, and where its own levels pointed to a narrower gap. So a place that symmetry doesn't fix is usually taken from those bands, and is only rough.", "The change that spin–orbit coupling makes to the gap is from HSE06 made self-consistent with it.", "Coordinates of k are in the reciprocal axes of the conventional cell.", "The remaining notes are on the crystal's structure and ground state.", "Few compounds of Pa have been made, so a missing competing phase is likelier than usual.", "The ground state's two gaps alone don't show whether spin–orbit coupling has inverted the bands."], "values": {"band_gap_eV": 1.53, "gap_type": "indirect", "valence_top_at": "zone-boundary point k = (1, 0, 0)", "conduction_bottom_at": "near k = (0, 0.31, 0.5)", "least_direct_gap_eV": 1.63, "least_direct_gap_at": "zone-boundary point k = (1, 0, 0)", "band_gap_with_spin_orbit_eV": 1.22, "gap_type_with_spin_orbit": "direct, or nearly so", "least_direct_gap_with_spin_orbit_eV": 1.22}, "structure": {"cell": {"a": 14.749, "b": 8.49, "c": 6.87, "beta": 108.21}, "sites": [["Pb", "2a", 0, 0, 0], ["Pb", "4h", 0, 0.2583, 0.5], ["Pa", "4i", 0.2555, 0, 0.5187], ["Se", "4i", 0.1368, 0, 0.7471], ["Se", "4i", 0.3638, 0, 0.27], ["Se", "8j", 0.1432, 0.2379, 0.2623]], "relaxed_in": "r²SCAN+rVV10", "starting_structure": "a calculated one from the Alexandria database"}, "ground_state": {"method": "r²SCAN+rVV10", "program": "dft", "energy_above_hull_meV_per_atom": 74, "band_gap_eV": 0.92, "band_gap_with_spin_orbit_eV": 0.67, "magnetic_order": "none"}, "run_times": {"this_property": ["HSE06 single point with band energies (13 atoms, 48 k-points, bands at 5 k-points): 5.3 min on 32 vCPUs (Intel Xeon).", "HSE06 single point with band energies, 2 runs (13 atoms): 92 s (8 k-points, bands at 4 k-points) and 2.4 min (24 k-points, bands at 6 k-points) on 16 vCPUs (Intel Xeon).", "HSE06+SOC single point with band energies (13 atoms, 24 k-points, bands at 1 k-point): 20 min on 16 vCPUs (Intel Xeon).", "Together these used 9.4 vCPU-hours."]}}